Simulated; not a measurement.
{"formula": "CuPtTeO6", "space_group": "C2/c", "property": "phonon spectrum", "method": {"name": "harmonic phonons by finite displacements in r²SCAN", "program": "The DFT code for the forces and phonopy 4.13 for the interpolation, with our own scripts for the force constants and sums", "known_error": "In our tests of r²SCAN on magnetic insulators, mostly with a U, the highest optical frequency at Γ, without any longitudinal shift, was typically 1% from the measured one and at worst 35% (17 crystals), and the entropy, which lacks the spins' part, up to 22% too low (4)."}, "notes": ["The force constants are from frozen waves at 6 distinct wavevectors, on a superlattice that is at least 10 Å across.", "The LO–TO splitting is from Born charges and ε∞ found by perturbation theory with PBEsol+U, on the crystal as relaxed in PBEsol+U, with a U of 7 eV on Cu, so the longitudinal modes and the highest frequency are less sure than the rest.", "The sums over the modes are given whether or not the crystal survives to each temperature, and leave out anharmonicity, thermal expansion and the spins' part.", "An instability between the calculated wavevectors could be missed, as could a weak one to a uniform strain.", "The Debye temperature is that of a Debye spectrum with the same mean frequency, and can lie far from the usual one, which rests on the sound waves.", "The dispersion's lines are in the reciprocal axes of the conventional cell, and run from Γ up to the wave that doubles the primitive cell. A point with * is interpolated, which is least sure for the lowest branches, and can make a real mode imaginary. At ζ = 0 the longitudinal modes have their shift for that direction.", "Wavevectors q are in the reciprocal axes of the conventional cell. After ≡ comes the shortest equivalent one.", "The values leave out spin–orbit coupling.", "The remaining notes are on the crystal's structure and ground state.", "r²SCAN binds monovalent Cu in oxides too weakly against divalent Cu and the metal, by about 0.1 eV for each Cu atom in our test against measurement. So it makes Cu₂O unstable against CuO and Cu, though the real one is stable.", "r²SCAN can choose the wrong magnetic order, or give one to a crystal that really has none."], "caution": "The crystal's structure or ground state is in some doubt; see the notes after the results.", "structure": {"cell": {"a": 5.277, "b": 8.661, "c": 8.958, "beta": 96.06}, "sites": [["Cu", "4a", 0, 0, 0], ["Pt", "4e", 0, 0.3263, 0.25], ["Te", "4e", 0, 0.6626, 0.25], ["O", "8f", 0.1304, 0.4989, 0.1344], ["O", "8f", 0.1551, 0.1797, 0.6322], ["O", "8f", 0.1687, 0.1675, 0.1272]], "relaxed_in": "r²SCAN", "starting_structure": "a calculated one from the Alexandria database"}, "values": {"has_imaginary_modes": false, "highest_frequency_cm-1": 681, "optical_frequencies_at_gamma_cm-1": [51, 57, 115, 118, 124, 156, 166, 170, 191, 196, 212, 232, 253, 268, 270, 274, 289, 292, 298, 306, 306, 335, 354, 354, 364, 390, 391, 525, 533, 537, 538, 539, 540, 557, 582, 586, 587, 592, 597, 601, 602, 603, 605, 610, 625, 640, 646, 657, 662, 665, 671], "frequencies_at_zone_boundary_cm-1": {"q = (0, 0, 1/2)": [29, 29, 40, 40, 84, 84, 123, 123, 167, 167, 186, 186, 218, 218, 246, 246, 262, 262, 275, 275, 292, 292, 304, 304, 347, 347, 373, 373, 383, 383, 528, 528, 537, 537, 550, 550, 560, 560, 589, 589, 597, 597, 601, 601, 606, 606, 640, 640, 647, 647, 658, 658, 668, 668], "q = (1/2, 1/2, 1/2)": [76, 80, 98, 99, 104, 105, 132, 141, 155, 169, 177, 177, 181, 186, 212, 220, 253, 257, 272, 278, 282, 286, 304, 305, 334, 343, 359, 364, 396, 399, 524, 531, 533, 544, 549, 553, 562, 577, 590, 596, 598, 603, 608, 612, 615, 617, 622, 635, 638, 642, 645, 662, 670, 672], "q = (1/2, 1/2, 0)": [77, 81, 91, 97, 100, 124, 130, 135, 154, 163, 173, 180, 186, 200, 208, 232, 236, 260, 265, 279, 287, 291, 299, 316, 318, 340, 360, 373, 383, 408, 522, 525, 537, 547, 549, 560, 565, 574, 584, 594, 597, 601, 608, 613, 615, 618, 620, 635, 635, 637, 653, 668, 668, 671], "q = (1, 0, 0) ≡ (0, 1, 0)": [78, 87, 91, 104, 112, 115, 121, 146, 151, 156, 176, 176, 200, 212, 226, 230, 233, 239, 252, 260, 274, 297, 301, 307, 339, 350, 353, 369, 392, 399, 529, 534, 535, 541, 542, 548, 552, 586, 590, 598, 603, 608, 608, 611, 618, 621, 622, 624, 632, 644, 645, 669, 670, 678], "q = (1, 0, 1/2) ≡ (0, 1, 1/2)": [89, 89, 104, 104, 108, 108, 130, 130, 154, 154, 176, 176, 207, 207, 220, 220, 234, 234, 266, 266, 281, 281, 311, 311, 344, 344, 357, 357, 397, 397, 526, 526, 542, 542, 553, 553, 564, 564, 588, 588, 602, 602, 608, 608, 616, 616, 635, 635, 637, 637, 655, 655, 675, 675]}, "dispersion_cm-1": {"(ζ, 0, 0)": {"ζ = 0": [0, 0, 0, 51, 57, 116, 118, 124, 159, 166, 171, 191, 199, 212, 232, 254, 269, 270, 274, 289, 292, 299, 306, 312, 335, 354, 359, 364, 390, 391, 525, 533, 537, 539, 540, 556, 581, 582, 587, 592, 597, 600, 601, 602, 603, 609, 618, 625, 639, 646, 662, 662, 665, 671], "ζ = 1/2*": [82, 92, 99, 107, 111, 120, 129, 138, 151, 153, 167, 169, 188, 197, 217, 227, 239, 251, 271, 278, 287, 294, 299, 317, 337, 342, 344, 371, 384, 408, 523, 526, 537, 546, 548, 562, 566, 569, 580, 589, 597, 599, 605, 613, 618, 623, 631, 634, 637, 638, 647, 663, 672, 674], "ζ = 1": [78, 87, 91, 104, 112, 115, 121, 146, 151, 156, 176, 176, 200, 212, 226, 230, 233, 239, 252, 260, 274, 297, 301, 307, 339, 350, 353, 369, 392, 399, 529, 534, 535, 541, 542, 548, 552, 586, 590, 598, 603, 608, 608, 611, 618, 621, 622, 624, 632, 644, 645, 669, 670, 678]}, "(0, ζ, 0)": {"ζ = 0": [0, 0, 0, 51, 57, 115, 118, 124, 156, 166, 170, 196, 196, 214, 232, 253, 268, 270, 274, 289, 298, 299, 306, 306, 338, 354, 354, 364, 390, 391, 525, 537, 538, 539, 540, 557, 566, 582, 586, 592, 597, 598, 601, 602, 605, 610, 618, 625, 640, 646, 657, 662, 671, 671], "ζ = 1/2*": [30, 60, 78, 103, 107, 112, 122, 127, 144, 155, 175, 181, 191, 208, 231, 237, 245, 262, 270, 272, 288, 291, 312, 325, 325, 347, 353, 381, 385, 393, 532, 534, 541, 542, 547, 552, 561, 563, 589, 595, 597, 600, 602, 608, 614, 614, 623, 632, 636, 644, 648, 666, 671, 676], "ζ = 1": [78, 87, 91, 104, 112, 115, 121, 146, 151, 156, 176, 176, 200, 212, 226, 230, 233, 239, 252, 260, 274, 297, 301, 307, 339, 350, 353, 369, 392, 399, 529, 534, 535, 541, 542, 548, 552, 586, 590, 598, 603, 608, 608, 611, 618, 621, 622, 624, 632, 644, 645, 669, 670, 678]}, "(0, 0, ζ)": {"ζ = 0": [0, 0, 0, 51, 57, 118, 124, 126, 166, 166, 172, 191, 211, 212, 232, 253, 268, 270, 274, 289, 292, 299, 306, 306, 335, 354, 354, 364, 390, 391, 525, 533, 537, 538, 539, 540, 564, 582, 587, 592, 596, 597, 601, 602, 603, 608, 625, 639, 646, 648, 657, 662, 665, 671], "ζ = 1/4*": [15, 20, 40, 49, 52, 113, 119, 125, 165, 168, 175, 191, 214, 217, 232, 256, 265, 268, 271, 284, 292, 295, 305, 305, 339, 352, 362, 368, 387, 389, 526, 531, 535, 539, 543, 546, 560, 572, 592, 592, 594, 595, 600, 603, 604, 607, 632, 641, 643, 653, 654, 663, 663, 671], "ζ = 1/2": [29, 29, 40, 40, 84, 84, 123, 123, 167, 167, 186, 186, 218, 218, 246, 246, 262, 262, 275, 275, 292, 292, 304, 304, 347, 347, 373, 373, 383, 383, 528, 528, 537, 537, 550, 550, 560, 560, 589, 589, 597, 597, 601, 601, 606, 606, 640, 640, 647, 647, 658, 658, 668, 668]}}, "density_of_states": {"bin_width_cm-1": 40, "percent_of_modes": [0, 3, 8, 7, 6, 5, 7, 7, 5, 5, 1, 0, 0, 12, 9, 14, 9, 0]}, "mean_frequency_cm-1": 391, "mean_frequency_by_element_cm-1": {"Cu": 167, "Pt": 204, "Te": 246, "O": 484}, "debye_temperature_of_the_mean_frequency_K": 751, "widest_gap_cm-1": 111, "branch_groups": [{"branches": 30, "range_cm-1": [0, 411], "kinetic_energy_percent": {"O": 45, "Cu": 20, "Pt": 18, "Te": 18}}, {"branches": 24, "range_cm-1": [522, 681], "kinetic_energy_percent": {"O": 94}}], "zero_point_energy_meV_per_atom": 72.8, "vibrational_free_energy_meV_per_atom": {"50 K": 73, "100 K": 71, "200 K": 63, "298 K": 48, "600 K": -32, "1000 K": -193}, "vibrational_entropy_J_per_K_mol_atoms": {"50 K": 1.2, "100 K": 4.3, "200 K": 11.4, "298 K": 17.8, "600 K": 32.3, "1000 K": 44.4}, "isochoric_heat_capacity_J_per_K_mol_atoms": {"50 K": 2.6, "100 K": 6.9, "200 K": 13.8, "298 K": 18.2, "600 K": 22.8, "1000 K": 24.1}, "isochoric_specific_heat_at_298_K_J_per_g_K": 0.339, "mean_on_site_force_constant_N_per_m": {"Cu": 124, "Pt": 740, "Te": 642, "O": 246}, "rms_displacement_along_one_axis_at_298_K_Å": {"Cu": 0.084, "Pt": 0.059, "Te": 0.06, "O": 0.079}, "rms_displacement_along_one_axis_at_0_K_Å": {"Cu": 0.043, "Pt": 0.026, "Te": 0.028, "O": 0.052}, "rms_displacement_by_axis_at_298_K_Å": {"Cu": {"a": 0.092, "b": 0.069, "c": 0.092}, "Pt": {"a": 0.053, "b": 0.054, "c": 0.069}, "Te": {"a": 0.054, "b": 0.056, "c": 0.07}, "O": {"a": 0.076, "b": 0.076, "c": 0.084}}}, "ground_state": {"method": "r²SCAN", "program": "dft", "energy_above_hull_meV_per_atom": 22, "magnetic_order": "antiferromagnetic"}, "notes_on_the_results": {"notes": ["The optical frequencies at Γ are without the shift of the longitudinal modes, which takes none above the highest.", "The zone's boundary is listed only where a wave doubles the cell. The softest mode there has 43% of its kinetic energy on Pt, 28% on Te and 21% on O, and moves the atoms mostly along b.", "The forces are those of its calculated antiferromagnetic order at 0 K.", "The remaining notes are on the crystal's structure and ground state.", "The crystal's relaxation began in space group P-31c with 18 atoms in the primitive cell, and didn't keep that symmetry.", "Against the structure on which the magnetic orders were first compared, the lowest one's relaxation strains the crystal by up to 7.3% and shifts atoms by up to 0.12 Å.", "Without a U, the gap in r²SCAN of a compound with moments on an open d shell can be several times too narrow."]}, "run_times": {"this_property": ["r²SCAN single point, 134 runs (spin-polarised): from 29 s (18 atoms, 320 k-points) to 3.5 min (36 atoms, 160 k-points) on 16 vCPUs (AMD EPYC), summing to 4.8 h.", "PBEsol+U single point, 4 runs (spin-polarised): from 18 s (18 atoms, 196 k-points) to 2.6 min (72 atoms, 64 k-points) on 16 vCPUs (AMD EPYC), summing to 4.2 min.", "PBEsol+U search for the lowest filling of the orbitals (72 atoms, 6 k-points, spin-polarised, light settings): 3.4 min on 16 vCPUs (AMD EPYC).", "PBEsol+U relaxation, 2 runs (72 atoms, spin-polarised): 2.1 min (60 k-points, 2 steps) and 3.2 min (30 k-points, 9 steps) on 16 vCPUs (AMD EPYC).", "PBEsol+U single point with band energies, 3 runs (18 atoms, 196 k-points, spin-polarised): from 22 s (bands at 30 k-points) to 66 s (bands at 308 k-points) on 16 vCPUs (AMD EPYC), summing to 1.9 min.", "PBEsol+U DFPT permittivity and Born charges with their ground state (18 atoms, 196 k-points, further k-points of its own for the field's response, spin-polarised): 3.7 min on 16 vCPUs (AMD EPYC).", "phonopy, phonon spectrum and thermal properties from given force constants (18 atoms): 9 s on 4 vCPUs (AMD EPYC).", "phonopy, phonon density of states from given force constants (18 atoms): 5 s on 4 vCPUs (AMD EPYC).", "phonopy, phonon dispersion from given force constants (18 atoms): 2 s on 4 vCPUs (AMD EPYC).", "Together these used 81 vCPU-hours."]}}